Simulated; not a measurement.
{"film": "amorphous In–Ga–Zn oxide (In:Ga:Zn = 1:2:1)", "defect": "one H in an oxygen vacancy", "method": "Plane-wave PAW DFT in VASP 6.6.1, with the potentials In_d, Ga_d_GW, Zn, O and H, at 450 eV, in a periodic amorphous cell of about 72 metal atoms, made self-consistent at the one k-point (¼, ¼, ¼). Each run begins with a rough one in PBEsol, which in a charged cell gives a BRMIX warning, as it starts from neutral atoms. Every run is a single point at a structure that r²SCAN relaxed in our DFT code, in a cell that a learned potential had quenched. A defect's structure is a minimum from a search about one site. It needn't be the lowest there, nor its charge the stable one. The cell has one defect for about 100 O, and a uniform background cancels any charge. Its O are matched to the perfect film's by the least movement, which also names any vacant site, and a distance from the defect is from the nearest of that site and its H. r²SCAN and LAK are meta-GGAs, and HSE06 is a screened hybrid. A quadrupole coupling, as NMR sees it, is C_Q = eQV_zz/h, where V_zz is the largest principal value in size of the electric field gradient at the nucleus, with the atoms at rest and no spin. η is that tensor's asymmetry, from 0 to 1, and near 1 the sign of C_Q means little. Q is 2.85783 for ²H, −25.58 for ¹⁷O, 772 for ¹¹⁵In, 107 for ⁷¹Ga and 122 for ⁶⁷Zn, in mb (Pyykkö, Mol. Phys. 116, 1328, 2018), the last good to 8%. The cores are frozen, so their polarisation is left out. The atoms described are any H, any hydroxyl's O, the nearest metal to any H on metal and, where electrons are trapped, the nearby metal or pair of metals whose spheres gain most s electrons in r²SCAN. Beside an H, those must also match the metals that hold the electrons in our DFT code. If that leaves no O or no metal, the most changed one is added, which is that within 4 Å whose 1s level the defect moves most, up or down. In, Ga and Zn count as bonded to O within 2.65, 2.35 and 2.5 Å, and to H within 2.45, 2.2 and 2.25, and H to O within 1.3.", "film's_making": "The film is modelled by 8 cubic, periodic and stoichiometric cells of 171 atoms, with no surface and no hydrogen of their own. A learned potential cooled each from a melt, at 10 K/ps from 1,900 to 700 K, at no pressure. r²SCAN relaxed the cells to zero pressure, though a cube keeps a shear stress of about 1 GPa, and aged them: it put a vacancy (neutral, and +2) or a proton at each O, or a hydride beside each metal atom, relaxed, undid that and relaxed again, and kept any form that was over 0.04 eV lower with no O–O or metal–metal bond. A wider search can still find lower ones. A sputtered or ALD film isn't made so, and its structure may differ.", "known_errors": "Against PySCF's r²SCAN with all electrons in 11 small molecules, the gradients at In, Ga and Zn were on average 10 to 12% too small with the usual potentials, and 2 to 4% with semicore ones, which free the next s and p shells. With either they were about 4% too small at O, and 3% too large at H. In four cells of amorphous InGaZnO₄, semicore potentials raised In's by 10%, Ga's by 9% and Zn's by 4%. No value here is corrected for that. In five defects' cells with the usual potentials, a cutoff of 600 eV or four k-points moved an element's in r²SCAN by under 1% on average. No larger cell was tried, and no second code has repeated a film.", "lab_check": "Against seven measured couplings of Zn, Ga and O in crystalline oxides and hydroxides, r²SCAN's median miss was 20%, which misses our bar of 15%, LAK's 20% and HSE06's 18%. r²SCAN's were 20 to 26% too small at three Ga, 43% at the one Zn, and up to 17% too large at three O. With semicore potentials, which we tried afterwards, its median miss was 18%. We found none at In or H, or in a film.", "series": "Quadrupole couplings: single H atoms in oxygen vacancies in amorphous In–Ga–Zn oxide (In:Ga:Zn = 1:2:1)", "cell": {"name": "cell 1, site 132", "atoms_with_no_defect": "In18 Ga36 Zn18 O99", "side_Å": 12.86, "film's_density_g/cm³": 5.66}, "charge": "−1", "hydrogen_is": "H on metal", "metals_about_the_vacant_site_in_the_perfect_film": "InGa2Zn", "atoms_within_4_Å_of_the_defect_or_described_below,_by_their_numbers_in_this_cell,_xyz_in_Å": "the vacant site: 0.93 0.90 -0.68; H 170: 0.00 0.00 0.00; Ga 25: -0.96 1.16 0.27; Ga 20: 2.42 0.59 -0.18; In 4: 1.09 0.27 -2.31; O 100: 2.06 1.50 1.39; O 72: -0.70 2.76 -0.58; O 142: -0.16 -0.79 2.42; Zn 63: 0.98 3.28 -1.65; O 127: 0.48 -1.78 -1.83; O 113: -2.61 0.43 -0.37; O 163: 2.75 -1.26 -0.07; O 116: -1.05 1.77 2.04; O 143: -0.92 0.42 -2.97; O 90: 1.05 2.30 -3.36; Ga 29: -0.39 -2.48 1.80; Zn 56: 1.45 0.45 2.82; Ga 46: -2.46 -0.14 -2.15; O 74: 2.91 3.54 -1.31; O 158: 4.26 1.22 -0.13; Ga 18: 1.10 -3.16 -0.83; O 102: 2.69 -0.85 -3.21; O 87: -1.83 -2.94 0.78; O 136: 1.09 -3.24 0.96; Ga 43: -1.35 0.33 3.37; Zn 60: 3.70 2.49 1.36; Zn 55: 2.80 -2.34 1.55; O 117: -2.36 -1.95 -2.55", "about_this_form": ["Its H is bonded as at charge +1, and metals nearby trap the two further electrons. Except in Ga-rich films with no In, such forms nearly always lie over their site's form at +1 in HSE06, even with the Fermi level at the conduction edge."], "nuclei": [{"nucleus": "²H of atom 170", "is": "an H on metal", "neighbours_(and_how_many_O_each_metal_has)": "Ga at 1.53 Å (3 O); nearest O at 2.55 and 2.60 Å", "C_Q_MHz": {"r²SCAN": 0.082, "LAK": 0.085, "HSE06": 0.082}, "η": {"r²SCAN": 0.02, "LAK": 0.02, "HSE06": 0.02}}, {"nucleus": "¹⁷O of atom 142", "is": "the most changed O within 4 Å", "neighbours_(and_how_many_O_each_metal_has)": "Ga at 1.81 Å (4 O), Ga at 1.89 Å (5 O), Zn at 2.07 Å (5 O), Zn at 2.43 Å (5 O)", "from_the_defect_Å": 2.55, "in_the_perfect_film": "Ga at 1.84 Å (4 O), Ga at 2.10 Å (5 O), Ga at 2.17 Å (5 O), Zn at 2.31 Å (5 O)", "moved_from_there_Å": 0.79, "in_the_perfect_film_in_r²SCAN": {"C_Q_MHz": -3.34, "η": 0.81}, "C_Q_MHz": {"r²SCAN": -4.7, "LAK": -4.52, "HSE06": -4.83}, "η": {"r²SCAN": 0.85, "LAK": 0.84, "HSE06": 0.82}}, {"nucleus": "⁷¹Ga of atom 25", "is": "the nearest metal to an H on metal", "neighbours": "O at 1.83, 1.87 and 1.91 Å; H at 1.53 Å; nearest metal Ga at 3.13 Å", "from_the_defect_Å": 1.53, "in_the_perfect_film": "O at 1.87, 1.88, 1.92, 1.93 and 2.17 Å; nearest metal Ga at 3.00 Å", "moved_from_there_Å": 0.24, "in_the_perfect_film_in_r²SCAN": {"C_Q_MHz": 6.5, "η": 0.57}, "C_Q_MHz": {"r²SCAN": -28.9, "LAK": -28.8, "HSE06": -29.5}, "η": {"r²SCAN": 0.19, "LAK": 0.2, "HSE06": 0.2}}, {"nucleus": "¹¹⁵In of atom 4", "is": "a metal with a share of the trapped electrons", "neighbours": "O at 2.12, 2.15, 2.19 and 2.29 Å; nearest metal Ga at 2.53 Å", "from_the_defect_Å": 1.76, "in_the_perfect_film": "O at 2.06, 2.07, 2.10, 2.12 and 2.23 Å; nearest metal Zn at 2.88 Å", "moved_from_there_Å": 0.41, "s_electrons_gained_in_r²SCAN": 0.1, "in_the_perfect_film_in_r²SCAN": {"C_Q_MHz": -208, "η": 0.66}, "C_Q_MHz": {"r²SCAN": -258, "LAK": -270, "HSE06": -278}, "η": {"r²SCAN": 0.79, "LAK": 0.74, "HSE06": 0.75}}, {"nucleus": "⁷¹Ga of atom 20", "is": "a metal with a share of the trapped electrons", "neighbours": "O at 1.85, 1.88 and 1.95 Å; nearest metal In at 2.53 Å", "from_the_defect_Å": 1.6, "in_the_perfect_film": "O at 1.81, 1.82, 1.84 and 1.91 Å; nearest metal Zn at 2.74 Å", "moved_from_there_Å": 0.46, "s_electrons_gained_in_r²SCAN": 0.1, "in_the_perfect_film_in_r²SCAN": {"C_Q_MHz": 29.6, "η": 0.7}, "C_Q_MHz": {"r²SCAN": -23.5, "LAK": -24.8, "HSE06": -24.4}, "η": {"r²SCAN": 0.98, "LAK": 0.96, "HSE06": 0.98}}], "other_atoms_within_4_Å": {"columns": "the atom (and its neighbours), its distance from the defect in Å, C_Q in MHz in the perfect film in r²SCAN, the same here in r²SCAN, LAK and HSE06, and η here in r²SCAN", "rows": ["O 100 (GaZn2) 2.43 5.05 4.32 4.04 4.47 0.03", "O 72 (Ga2Zn) 2.47 4.26 5.00 4.72 5.16 0.45", "Zn 63 (4 O, was 5 O) 2.58 -19.2 24.7 25.2 24.9 0.30", "O 127 (In2Ga) 2.60 4.25 5.25 4.86 5.47 0.31", "O 113 (InGa2) 2.67 6.96 6.10 5.64 6.36 0.40", "O 163 (InGaZn) 2.89 5.14 4.82 4.54 4.97 0.25", "O 116 (Ga3) 2.89 5.31 5.67 5.38 5.87 0.48", "O 143 (InGaZn) 2.98 4.40 4.79 4.48 5.00 0.79", "O 90 (InZn3) 3.04 1.30 1.86 1.69 1.96 0.97", "Ga 29 (4 O) 3.08 21.3 17.9 18.1 18.7 0.74", "Zn 56 (5 O) 3.20 -27.2 -20.6 -20.9 -21.6 0.30", "Ga 46 (4 O) 3.28 8.2 -10.0 -9.9 -10.3 0.50", "O 74 (InGaZn) 3.37 4.52 4.70 4.36 4.93 0.36", "O 158 (InGa2Zn) 3.39 2.20 -1.97 -1.88 -2.03 0.52", "Ga 18 (4 O) 3.44 20.6 -24.1 -24.3 -25.1 0.75", "O 102 (In3) 3.55 5.79 5.86 5.40 6.12 0.33", "O 87 (InGaZn) 3.55 4.60 -4.20 -3.97 -4.37 0.99", "O 136 (Ga2Zn, was Ga2Zn2) 3.55 2.84 3.57 3.41 3.69 0.55", "Ga 43 (5 O) 3.65 -19.0 26.6 26.9 27.4 0.11", "Zn 60 (4 O) 3.78 -21.7 -22.9 -23.2 -23.9 0.44", "Zn 55 (4 O) 3.97 17.0 16.5 16.8 17.0 0.54", "O 117 (InGa2) 3.98 5.73 5.49 5.08 5.73 0.56"]}, "run_times": ["r²SCAN ground state, with core levels and field gradients, in VASP, 2 runs (171 atoms): 694 s each on 16 vCPUs (AMD EPYC).", "LAK ground state, with core levels and field gradients, in VASP (171 atoms): 999 s on 16 vCPUs (AMD EPYC).", "HSE06 ground state, with core levels and field gradients, in VASP (171 atoms): 2,961 s on 16 vCPUs (Intel Xeon)."]}